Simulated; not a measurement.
{"formula": "CeUO5", "space_group": "C2/c", "property": "refractive index and optical absorption", "method": {"name": "r²SCAN by independent particles, moved to HSE06's gap, without excitons, local fields, phonons or spin–orbit coupling", "program": "dft", "known_error": "In our tests on 54 crystals with direct gaps over 1.2 eV, it missed the refractive index measured below the gap by 3% on average, while Abbe numbers were about a quarter too high, and absorption near the edge was often only half the measured."}, "notes": ["The onsets share the error of HSE06's gap. In our three tests on gaps that end in an empty f level, HSE06 without spin–orbit coupling lay 0 to 1.1 eV above the measured optical gap.", "The remaining notes are on the crystal's structure and ground state.", "Where empty 5f levels set the gap, that in r²SCAN can be far narrower than a hybrid functional's, and we haven't tested it against measurement.", "With spin–orbit coupling a gap in r²SCAN is usually too narrow, so it needn't be nearer the real one than the gap without."], "caution": "Some of these results are doubtful; see the notes after them.", "values": {"refractive_index_at_long_wavelengths": 2.21, "electronic_permittivity": 4.88, "refractive_index_at_589_nm": 2.31, "refractive_index_at_589_nm_by_polarisation": {"along c": 2.16, "along b": 2.31, "perpendicular to the bc plane": 2.45}, "birefringence_at_long_wavelengths": 0.262, "birefringence_at_589_nm": 0.292, "abbe_number": 15, "onset_of_direct_absorption_at_1_per_μm_eV": 3.61, "onset_above_band_gap_eV": 0.45, "onset_of_direct_absorption_at_10_per_μm_eV": 3.82, "direct_absorption_at_589_nm_per_μm": 0, "efficiency_of_an_ideal_solar_cell_0.5_μm_thick_by_direct_absorption_percent": 0.9}, "structure": {"cell": {"a": 9.242, "b": 6.705, "c": 8.06, "beta": 115.82}, "sites": [["Ce", "4e", 0, 0.4642, 0.25], ["U", "4a", 0, 0, 0], ["O", "4e", 0, 0.1136, 0.25], ["O", "8f", 0.0091, 0.3015, 0.9612], ["O", "8f", 0.2402, 0.0187, 0.6249]], "relaxed_in": "r²SCAN", "starting_structure": "a calculated one, made by putting other elements into a structure from the Materials Project or the Crystallography Open Database and relaxing it with the learned potential PET-OMat"}, "ground_state": {"method": "r²SCAN", "program": "dft", "energy_above_hull_meV_per_atom": 47, "magnetic_order": "none"}, "notes_on_the_results": {"notes": ["Every transition is moved up by 1.56 eV, which makes the least direct gap 3.34 eV, as in HSE06. The band gap in HSE06 is 3.17 eV, and without phonons nothing is absorbed between the two.", "The transition across r²SCAN's least direct gap, at Γ, is forbidden or nearly so: its Kane energy 2|p|²/m is under 0.01 eV. No transition at that point up to 3.0 eV higher has a mean Kane energy of 1 eV.", "Some polarisation reaches 1 per μm at 3.53 eV, and at 3.69 eV all of them do, a spread of 0.16 eV. The first polarisation lies at 4° from c and the last perpendicular to the bc plane, 87° apart.", "Up to 10 eV, the mean ε₂, smoothed by 0.1 eV, has 5 peaks, of which the lowest in energy and the most prominent are 6.4 at 4.8 eV, 4.2 at 6.0 eV, 4.8 at 6.9 eV and 4.9 at 7.9 eV.", "Sunlight (AM1.5G) offers 1.2 mA/cm² above the band gap of 3.17 eV, of which a film 500 nm thick on a mirror, with no reflection at its front, absorbs 0.4 by direct transitions. With only the radiative loss of a perfect absorber with that gap, a film's efficiency would be 0.9%.", "With an empty 5f shell, the real absorption can begin far under HSE06's gap. UO₃'s begins about 1 eV under it (Wei et al., Chem. Sci. 16, 6744, 2025), and uranyl salts absorb from 2.5 eV (Skrodzki et al., Sci. Rep. 8, 11629, 2018), though our HSE06 gives UO₂F₂ a gap of 5.0 eV. If p, d or f levels of uranium form a band edge, spin–orbit coupling mixes them, which can brighten a weak or forbidden transition, though not one that parity forbids, and can shrink the spread between polarisations. r²SCAN misplaces the f levels of Ce and uranium, so the transitions from or to them are unreliable.", "Spin–orbit coupling, which is left out, narrows the least direct gap by 0.33 eV, and may move the onsets by as much. A solar cell's efficiency could be far from this one."]}, "run_times": {"this_property": ["HSE06 single point with band energies (14 atoms, 48 k-points, bands at 3 k-points): 75 s on 16 vCPUs (Intel Xeon).", "r²SCAN single point with independent-particle optics (14 atoms, 75 k-points, 151 bands, k·p interpolation between the k-points): 85 s on 4 vCPUs (Intel Xeon).", "r²SCAN single point with independent-particle optics (14 atoms, 75 k-points, 1 k-point for the optics, 70 empty bands): 16 s on 4 vCPUs (AMD EPYC).", "Together these used 27 vCPU-minutes."]}}